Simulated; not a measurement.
{"series": "the dangling bond left at site 116 in a stack of HfO₂/SiO₂ on Si(001), and in stacks of the same bonding, by the channel's share of Ge", "what_changes": "the channel's share of Ge", "about": "These values are gathered from the members' own records, and the series may have further members that aren't given here. A pair of members is compared in the methods that have both. The methods disagree on it if two put it in opposite orders, each by more than any stated margin, and it's otherwise too close to tell if one is within that margin. Signs are counted likewise. A percentage is null where the mean size is within the margin. Agreement between methods doesn't show that they're right.", "quantities": [{"quantity": "the level +1/0, in eV over the valence edge that each member names", "methods_and_checks": ["Plane-wave PAW DFT, with waves that fade out about a cutoff of 510 eV and end at 561, the one k-point (¼, ¼, ¼) and 0.01 eV of Gaussian smearing. The meta-GGA r²SCAN and the screened hybrid HSE06 each relaxed all the atoms, at a fixed lattice. Each cell is a periodic stack of 200 to 350 atoms or so, and a charge's images are corrected for in a model of layered dielectrics. Each charge has the lowest form that a search found near that site with the charge kept at the defect. Where a level lies outside the stack's gap, one of its charges is only metastable, and may lie several eV over a form that gives its carrier to the bands. A layer's band edges are calculated apart, in the same functional on a k-mesh, and lined up by the potential at its inner atoms. They are the bulk material's, and lack a thin layer's confinement, though a monolayer's are those of the lone sheet. A crystal's have r²SCAN's shift from spin–orbit coupling, which nothing else has, and a glass's lie in the tails of its bands. Against 10 measured levels of dangling bonds at Si and SiC under SiO₂, HSE06 was 0.58 eV off on average (28% of the gap). That failed our check, as it did no better between like cases than predicting no change. On Si its +1/0 levels were on average 0.31 eV too low (28%), and its 0/−1 levels 0.13 eV too high (12%). On SiC those of a C adatom over a second-layer C, which may not be the measured centre, were 2.01 eV too high (62%). Against 46 measured levels of main-group defects in bulk crystals, placed in the middle of such stacks' channels, HSE06 gave a value for 43, and was 0.13 eV off on average (7% of the gap). That missed our marks, but beat predicting no change between like cases. Against 24 measured levels of transition metals placed likewise, HSE06 was 0.18 eV off on average (13% of the gap). That passed our check. Against 9 measured levels in insulators, which are less surely assigned, HSE06 gave a value for 7, and was 0.54 eV off on average (8% of the insulator's calculated gap), mostly too low. That missed our marks, but beat predicting no change between like cases. Against 36 measured valence offsets at insulators, HSE06 was 0.73 eV off on average (36% of their size), mostly too low. That missed our marks, but beat predicting no change between like cases. HSE06's isotropic hyperfine couplings were a median of 22% from 9 measured ones. That missed our marks, but beat predicting no change between like cases."], "members": [{"member": "0%: a dangling bond on Si, backed by three Si, 0.7 Å into the Si from interface 4, the lower (001) face of Si under SiO₂ (at H116), from the valence edge of Si", "note": "In r²SCAN the search found a lower electronic state for charge +1, whose energy is given without a relaxation of its own.", "HSE06": -0.08, "HISS": 0.0, "TASK": -0.31, "r²SCAN": -0.21}, {"member": "25%: a dangling bond on Si, backed by two Ge and one Si, 0.6 Å into the Si₀.₇₅Ge₀.₂₅ from interface 4, the lower (001) face of Si₀.₇₅Ge₀.₂₅ under SiO₂ (at H116), from the valence edge of Si₀.₇₅Ge₀.₂₅", "HSE06": -0.3, "HISS": -0.25, "TASK": -0.45}, {"member": "50%: a dangling bond on Si, backed by two Si and one Ge, 0.6 Å into the Si₀.₅Ge₀.₅ from interface 4, the lower (001) face of Si₀.₅Ge₀.₅ under SiO₂ (at H116), from the valence edge of Si₀.₅Ge₀.₅", "HSE06": -0.37, "HISS": -0.36, "TASK": -0.55}], "agreement": {"margin": 0.05, "HISS against HSE06": {"on_each_member's_sign": {"agree": 2, "disagree": 0, "too_close_to_tell": 1}, "on_each_pair's_order": {"agree": 3, "disagree": 0}, "mean_difference": 0.0467, "mean_absolute_difference_as_percent_of_the_mean_size": 18.7, "mean_absolute_difference_in_changes_between_members_as_percent_of_their_mean_size": 24.1}, "TASK against HSE06": {"on_each_member's_sign": {"agree": 3, "disagree": 0}, "on_each_pair's_order": {"agree": 3, "disagree": 0}, "mean_difference": -0.187, "mean_absolute_difference_as_percent_of_the_mean_size": 74.7, "mean_absolute_difference_in_changes_between_members_as_percent_of_their_mean_size": 27.6}}}, {"quantity": "the level 0/−1, in eV over the valence edge that each member names", "methods_and_checks": ["Plane-wave PAW DFT, with waves that fade out about a cutoff of 510 eV and end at 561, the one k-point (¼, ¼, ¼) and 0.01 eV of Gaussian smearing. The meta-GGA r²SCAN and the screened hybrid HSE06 each relaxed all the atoms, at a fixed lattice. Each cell is a periodic stack of 200 to 350 atoms or so, and a charge's images are corrected for in a model of layered dielectrics. Each charge has the lowest form that a search found near that site with the charge kept at the defect. Where a level lies outside the stack's gap, one of its charges is only metastable, and may lie several eV over a form that gives its carrier to the bands. A layer's band edges are calculated apart, in the same functional on a k-mesh, and lined up by the potential at its inner atoms. They are the bulk material's, and lack a thin layer's confinement, though a monolayer's are those of the lone sheet. A crystal's have r²SCAN's shift from spin–orbit coupling, which nothing else has, and a glass's lie in the tails of its bands. Against 10 measured levels of dangling bonds at Si and SiC under SiO₂, HSE06 was 0.58 eV off on average (28% of the gap). That failed our check, as it did no better between like cases than predicting no change. On Si its +1/0 levels were on average 0.31 eV too low (28%), and its 0/−1 levels 0.13 eV too high (12%). On SiC those of a C adatom over a second-layer C, which may not be the measured centre, were 2.01 eV too high (62%). Against 46 measured levels of main-group defects in bulk crystals, placed in the middle of such stacks' channels, HSE06 gave a value for 43, and was 0.13 eV off on average (7% of the gap). That missed our marks, but beat predicting no change between like cases. Against 24 measured levels of transition metals placed likewise, HSE06 was 0.18 eV off on average (13% of the gap). That passed our check. Against 9 measured levels in insulators, which are less surely assigned, HSE06 gave a value for 7, and was 0.54 eV off on average (8% of the insulator's calculated gap), mostly too low. That missed our marks, but beat predicting no change between like cases. Against 36 measured valence offsets at insulators, HSE06 was 0.73 eV off on average (36% of their size), mostly too low. That missed our marks, but beat predicting no change between like cases. HSE06's isotropic hyperfine couplings were a median of 22% from 9 measured ones. That missed our marks, but beat predicting no change between like cases."], "members": [{"member": "0%: a dangling bond on Si, backed by three Si, 0.7 Å into the Si from interface 4, the lower (001) face of Si under SiO₂ (at H116), from the valence edge of Si", "note": "In r²SCAN the search found a lower electronic state for charge +1, whose energy is given without a relaxation of its own.", "HSE06": 0.78, "HISS": 1.11, "TASK": 0.64, "r²SCAN": 0.53}, {"member": "25%: a dangling bond on Si, backed by two Ge and one Si, 0.6 Å into the Si₀.₇₅Ge₀.₂₅ from interface 4, the lower (001) face of Si₀.₇₅Ge₀.₂₅ under SiO₂ (at H116), from the valence edge of Si₀.₇₅Ge₀.₂₅", "HSE06": 0.49, "HISS": 0.81, "TASK": 0.43, "r²SCAN": 0.28}, {"member": "50%: a dangling bond on Si, backed by two Si and one Ge, 0.6 Å into the Si₀.₅Ge₀.₅ from interface 4, the lower (001) face of Si₀.₅Ge₀.₅ under SiO₂ (at H116), from the valence edge of Si₀.₅Ge₀.₅", "HSE06": 0.29, "HISS": 0.59, "TASK": 0.22, "r²SCAN": 0.09}], "agreement": {"margin": 0.05, "HISS against HSE06": {"on_each_member's_sign": {"agree": 3, "disagree": 0}, "on_each_pair's_order": {"agree": 3, "disagree": 0}, "mean_difference": 0.317, "mean_absolute_difference_as_percent_of_the_mean_size": 60.9, "mean_absolute_difference_in_changes_between_members_as_percent_of_their_mean_size": 6.1}, "TASK against HSE06": {"on_each_member's_sign": {"agree": 3, "disagree": 0}, "on_each_pair's_order": {"agree": 3, "disagree": 0}, "mean_difference": -0.09, "mean_absolute_difference_as_percent_of_the_mean_size": 17.3, "mean_absolute_difference_in_changes_between_members_as_percent_of_their_mean_size": 16.3}, "r²SCAN against HSE06": {"on_each_member's_sign": {"agree": 3, "disagree": 0}, "on_each_pair's_order": {"agree": 3, "disagree": 0}, "mean_difference": -0.22, "mean_absolute_difference_as_percent_of_the_mean_size": 42.3, "mean_absolute_difference_in_changes_between_members_as_percent_of_their_mean_size": 10.2}}}, {"quantity": "the formation energy of charge +1, in eV, from the site with its H, with atoms exchanged with their elements and the Fermi level at the valence edge that each member names", "methods_and_checks": ["Plane-wave PAW DFT, with waves that fade out about a cutoff of 510 eV and end at 561, the one k-point (¼, ¼, ¼) and 0.01 eV of Gaussian smearing. The meta-GGA r²SCAN and the screened hybrid HSE06 each relaxed all the atoms, at a fixed lattice. Each cell is a periodic stack of 200 to 350 atoms or so, and a charge's images are corrected for in a model of layered dielectrics. Each charge has the lowest form that a search found near that site with the charge kept at the defect. Where a level lies outside the stack's gap, one of its charges is only metastable, and may lie several eV over a form that gives its carrier to the bands. A layer's band edges are calculated apart, in the same functional on a k-mesh, and lined up by the potential at its inner atoms. They are the bulk material's, and lack a thin layer's confinement, though a monolayer's are those of the lone sheet. A crystal's have r²SCAN's shift from spin–orbit coupling, which nothing else has, and a glass's lie in the tails of its bands. Against 10 measured levels of dangling bonds at Si and SiC under SiO₂, HSE06 was 0.58 eV off on average (28% of the gap). That failed our check, as it did no better between like cases than predicting no change. On Si its +1/0 levels were on average 0.31 eV too low (28%), and its 0/−1 levels 0.13 eV too high (12%). On SiC those of a C adatom over a second-layer C, which may not be the measured centre, were 2.01 eV too high (62%). Against 46 measured levels of main-group defects in bulk crystals, placed in the middle of such stacks' channels, HSE06 gave a value for 43, and was 0.13 eV off on average (7% of the gap). That missed our marks, but beat predicting no change between like cases. Against 24 measured levels of transition metals placed likewise, HSE06 was 0.18 eV off on average (13% of the gap). That passed our check. Against 9 measured levels in insulators, which are less surely assigned, HSE06 gave a value for 7, and was 0.54 eV off on average (8% of the insulator's calculated gap), mostly too low. That missed our marks, but beat predicting no change between like cases. Against 36 measured valence offsets at insulators, HSE06 was 0.73 eV off on average (36% of their size), mostly too low. That missed our marks, but beat predicting no change between like cases. HSE06's isotropic hyperfine couplings were a median of 22% from 9 measured ones. That missed our marks, but beat predicting no change between like cases."], "members": [{"member": "0%: a dangling bond on Si, backed by three Si, 0.7 Å into the Si from interface 4, the lower (001) face of Si under SiO₂ (at H116), from the valence edge of Si", "note": "In r²SCAN the search found a lower electronic state for charge +1, whose energy is given without a relaxation of its own.", "HSE06": 1.11, "HISS": 1.11, "r²SCAN": 1.2}, {"member": "25%: a dangling bond on Si, backed by two Ge and one Si, 0.6 Å into the Si₀.₇₅Ge₀.₂₅ from interface 4, the lower (001) face of Si₀.₇₅Ge₀.₂₅ under SiO₂ (at H116), from the valence edge of Si₀.₇₅Ge₀.₂₅", "HSE06": 1.36, "HISS": 1.38}, {"member": "50%: a dangling bond on Si, backed by two Si and one Ge, 0.6 Å into the Si₀.₅Ge₀.₅ from interface 4, the lower (001) face of Si₀.₅Ge₀.₅ under SiO₂ (at H116), from the valence edge of Si₀.₅Ge₀.₅", "HSE06": 1.4, "HISS": 1.48}], "agreement": {"margin": 0.05, "all methods": {"on_each_member's_sign": {"agree": 3, "disagree": 0}, "on_each_pair's_order": {"agree": 2, "disagree": 0, "too_close_to_tell": 1}}, "HISS against HSE06": {"on_each_member's_sign": {"agree": 3, "disagree": 0}, "on_each_pair's_order": {"agree": 2, "disagree": 0, "too_close_to_tell": 1}, "mean_difference": 0.0333, "mean_absolute_difference_as_percent_of_the_mean_size": 2.6, "mean_absolute_difference_in_changes_between_members_as_percent_of_their_mean_size": 27.6}}}, {"quantity": "the formation energy of charge 0, in eV, from the site with its H, with atoms exchanged with their elements", "methods_and_checks": ["Plane-wave PAW DFT, with waves that fade out about a cutoff of 510 eV and end at 561, the one k-point (¼, ¼, ¼) and 0.01 eV of Gaussian smearing. The meta-GGA r²SCAN and the screened hybrid HSE06 each relaxed all the atoms, at a fixed lattice. Each cell is a periodic stack of 200 to 350 atoms or so, and a charge's images are corrected for in a model of layered dielectrics. Each charge has the lowest form that a search found near that site with the charge kept at the defect. Where a level lies outside the stack's gap, one of its charges is only metastable, and may lie several eV over a form that gives its carrier to the bands. A layer's band edges are calculated apart, in the same functional on a k-mesh, and lined up by the potential at its inner atoms. They are the bulk material's, and lack a thin layer's confinement, though a monolayer's are those of the lone sheet. A crystal's have r²SCAN's shift from spin–orbit coupling, which nothing else has, and a glass's lie in the tails of its bands. Against 10 measured levels of dangling bonds at Si and SiC under SiO₂, HSE06 was 0.58 eV off on average (28% of the gap). That failed our check, as it did no better between like cases than predicting no change. On Si its +1/0 levels were on average 0.31 eV too low (28%), and its 0/−1 levels 0.13 eV too high (12%). On SiC those of a C adatom over a second-layer C, which may not be the measured centre, were 2.01 eV too high (62%). Against 46 measured levels of main-group defects in bulk crystals, placed in the middle of such stacks' channels, HSE06 gave a value for 43, and was 0.13 eV off on average (7% of the gap). That missed our marks, but beat predicting no change between like cases. Against 24 measured levels of transition metals placed likewise, HSE06 was 0.18 eV off on average (13% of the gap). That passed our check. Against 9 measured levels in insulators, which are less surely assigned, HSE06 gave a value for 7, and was 0.54 eV off on average (8% of the insulator's calculated gap), mostly too low. That missed our marks, but beat predicting no change between like cases. Against 36 measured valence offsets at insulators, HSE06 was 0.73 eV off on average (36% of their size), mostly too low. That missed our marks, but beat predicting no change between like cases. HSE06's isotropic hyperfine couplings were a median of 22% from 9 measured ones. That missed our marks, but beat predicting no change between like cases."], "members": [{"member": "0%: a dangling bond on Si, backed by three Si, 0.7 Å into the Si from interface 4, the lower (001) face of Si under SiO₂ (at H116), from the valence edge of Si", "note": "In r²SCAN the search found a lower electronic state for charge +1, whose energy is given without a relaxation of its own.", "HSE06": 1.03, "HISS": 1.11, "r²SCAN": 0.99}, {"member": "25%: a dangling bond on Si, backed by two Ge and one Si, 0.6 Å into the Si₀.₇₅Ge₀.₂₅ from interface 4, the lower (001) face of Si₀.₇₅Ge₀.₂₅ under SiO₂ (at H116), from the valence edge of Si₀.₇₅Ge₀.₂₅", "HSE06": 1.05, "HISS": 1.14, "r²SCAN": 1.01}, {"member": "50%: a dangling bond on Si, backed by two Si and one Ge, 0.6 Å into the Si₀.₅Ge₀.₅ from interface 4, the lower (001) face of Si₀.₅Ge₀.₅ under SiO₂ (at H116), from the valence edge of Si₀.₅Ge₀.₅", "HSE06": 1.03, "HISS": 1.12, "r²SCAN": 0.99}], "agreement": {"margin": 0.05, "all methods": {"on_each_member's_sign": {"agree": 3, "disagree": 0}, "on_each_pair's_order": {"agree": 0, "disagree": 0, "too_close_to_tell": 3}}, "HISS against HSE06": {"on_each_member's_sign": {"agree": 3, "disagree": 0}, "on_each_pair's_order": {"agree": 0, "disagree": 0, "too_close_to_tell": 3}, "mean_difference": 0.0867, "mean_absolute_difference_as_percent_of_the_mean_size": 8.4, "mean_absolute_difference_in_changes_between_members_as_percent_of_their_mean_size": null}, "r²SCAN against HSE06": {"on_each_member's_sign": {"agree": 3, "disagree": 0}, "on_each_pair's_order": {"agree": 0, "disagree": 0, "too_close_to_tell": 3}, "mean_difference": -0.04, "mean_absolute_difference_as_percent_of_the_mean_size": 3.9, "mean_absolute_difference_in_changes_between_members_as_percent_of_their_mean_size": null}}}, {"quantity": "the formation energy of charge −1, in eV, from the site with its H, with atoms exchanged with their elements and the Fermi level at the valence edge that each member names", "methods_and_checks": ["Plane-wave PAW DFT, with waves that fade out about a cutoff of 510 eV and end at 561, the one k-point (¼, ¼, ¼) and 0.01 eV of Gaussian smearing. The meta-GGA r²SCAN and the screened hybrid HSE06 each relaxed all the atoms, at a fixed lattice. Each cell is a periodic stack of 200 to 350 atoms or so, and a charge's images are corrected for in a model of layered dielectrics. Each charge has the lowest form that a search found near that site with the charge kept at the defect. Where a level lies outside the stack's gap, one of its charges is only metastable, and may lie several eV over a form that gives its carrier to the bands. A layer's band edges are calculated apart, in the same functional on a k-mesh, and lined up by the potential at its inner atoms. They are the bulk material's, and lack a thin layer's confinement, though a monolayer's are those of the lone sheet. A crystal's have r²SCAN's shift from spin–orbit coupling, which nothing else has, and a glass's lie in the tails of its bands. Against 10 measured levels of dangling bonds at Si and SiC under SiO₂, HSE06 was 0.58 eV off on average (28% of the gap). That failed our check, as it did no better between like cases than predicting no change. On Si its +1/0 levels were on average 0.31 eV too low (28%), and its 0/−1 levels 0.13 eV too high (12%). On SiC those of a C adatom over a second-layer C, which may not be the measured centre, were 2.01 eV too high (62%). Against 46 measured levels of main-group defects in bulk crystals, placed in the middle of such stacks' channels, HSE06 gave a value for 43, and was 0.13 eV off on average (7% of the gap). That missed our marks, but beat predicting no change between like cases. Against 24 measured levels of transition metals placed likewise, HSE06 was 0.18 eV off on average (13% of the gap). That passed our check. Against 9 measured levels in insulators, which are less surely assigned, HSE06 gave a value for 7, and was 0.54 eV off on average (8% of the insulator's calculated gap), mostly too low. That missed our marks, but beat predicting no change between like cases. Against 36 measured valence offsets at insulators, HSE06 was 0.73 eV off on average (36% of their size), mostly too low. That missed our marks, but beat predicting no change between like cases. HSE06's isotropic hyperfine couplings were a median of 22% from 9 measured ones. That missed our marks, but beat predicting no change between like cases."], "members": [{"member": "0%: a dangling bond on Si, backed by three Si, 0.7 Å into the Si from interface 4, the lower (001) face of Si under SiO₂ (at H116), from the valence edge of Si", "note": "In r²SCAN the search found a lower electronic state for charge +1, whose energy is given without a relaxation of its own.", "HSE06": 1.81, "HISS": 2.22, "r²SCAN": 1.52}, {"member": "25%: a dangling bond on Si, backed by two Ge and one Si, 0.6 Å into the Si₀.₇₅Ge₀.₂₅ from interface 4, the lower (001) face of Si₀.₇₅Ge₀.₂₅ under SiO₂ (at H116), from the valence edge of Si₀.₇₅Ge₀.₂₅", "HSE06": 1.54, "HISS": 1.94, "r²SCAN": 1.29}, {"member": "50%: a dangling bond on Si, backed by two Si and one Ge, 0.6 Å into the Si₀.₅Ge₀.₅ from interface 4, the lower (001) face of Si₀.₅Ge₀.₅ under SiO₂ (at H116), from the valence edge of Si₀.₅Ge₀.₅", "HSE06": 1.32, "HISS": 1.71, "r²SCAN": 1.07}], "agreement": {"margin": 0.05, "all methods": {"on_each_member's_sign": {"agree": 3, "disagree": 0}, "on_each_pair's_order": {"agree": 3, "disagree": 0}}, "HISS against HSE06": {"on_each_member's_sign": {"agree": 3, "disagree": 0}, "on_each_pair's_order": {"agree": 3, "disagree": 0}, "mean_difference": 0.4, "mean_absolute_difference_as_percent_of_the_mean_size": 25.7, "mean_absolute_difference_in_changes_between_members_as_percent_of_their_mean_size": 4.1}, "r²SCAN against HSE06": {"on_each_member's_sign": {"agree": 3, "disagree": 0}, "on_each_pair's_order": {"agree": 3, "disagree": 0}, "mean_difference": -0.263, "mean_absolute_difference_as_percent_of_the_mean_size": 16.9, "mean_absolute_difference_in_changes_between_members_as_percent_of_their_mean_size": 8.2}}}]}